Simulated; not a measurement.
{"formula": "Ca2Rh5Ga2Ge", "space_group": "P4/mbm", "property": "plasma frequency and Fermi velocity", "method": {"name": "r²SCAN", "program": "The DFT code and BoltzTraP2 26.3.1", "known_error": "In our tests on 28 metals, its plasma frequencies missed the measured ones by 13% in the median and were mostly too high, most of all in the magnets Fe and FeSn, at 1.7 and 2.6 times the measured."}, "notes": ["BoltzTraP2 interpolated the bands from 1120 irreducible k-points. The sums over the Fermi surface are at 300 K, without spin–orbit coupling. The plasma frequency is Drude's, unscreened. All electrons are taken to have one mean free path λ, which isn't calculated. Correlations that make electrons heavier are left out."], "structure": {"cell": {"a": 10.142, "c": 3.161}, "sites": [["Ca", "4g", 0.1713, 0.6713, 0], ["Rh", "2c", 0, 0.5, 0.5], ["Rh", "8j", 0.0633, 0.1932, 0.5], ["Ga", "4g", 0.3698, 0.8698, 0], ["Ge", "2a", 0, 0, 0]], "relaxed_in": "r²SCAN", "starting_structure": "a calculated one from the Alexandria database"}, "values": {"plasma_frequency_eV": 2.57, "rms_fermi_velocity_1e5_m_per_s": 4.1, "resistivity_times_mean_free_path_1e-16_ohm_m2": 33.6, "lowest_plasma_frequency_eV": 2.57, "highest_plasma_frequency_eV": 2.59, "resistivity_times_mean_free_path_along_best_axis_1e-16_ohm_m2": 32.5, "resistivity_times_mean_free_path_along_worst_axis_1e-16_ohm_m2": 34.2}, "ground_state": {"method": "r²SCAN", "program": "dft", "energy_above_hull_meV_per_atom": 63, "magnetic_order": "none"}, "notes_on_the_results": {"notes": ["The plasma frequency is 2.57 eV in the ab plane and 2.59 along c, with a root mean square of 2.57. On their own k-mesh, these sums have 0.24 states per eV and atom at the Fermi level.", "The resistivity times λ is 34.2 × 10⁻¹⁶ Ω m² in the ab plane and 32.5 along c, with a harmonic mean of 33.6."]}, "run_times": {"this_property": ["r²SCAN single point with band energies, 10 runs (20 atoms, 144 k-points): from 21 s (bands at 42 k-points) to 1.9 min (bands at 320 k-points) on 16 vCPUs, summing to 11 min.", "BoltzTraP2, band interpolation and Boltzmann transport, 5 runs (20 atoms): from 3 s (12 bands, 42 irreducible k-points) to 15 s (12 bands, 1,120 irreducible k-points) on 4 vCPUs, summing to 29 s.", "Together these used 2.9 vCPU-hours."]}}